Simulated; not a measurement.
{"formula": "ScPSe2S2", "space_group": "P-1", "property": "relaxed structure and formation energy", "method": {"name": "r²SCAN+rVV10", "program": "dft", "known_error": "On layered crystals in our tests, it missed measured formation enthalpies by 0.08 eV per atom and volumes by 1.9% on average. Its competing phases and elements may have used any of our builds. Put on one zero, their energies agreed within 0.13 meV per atom in nine of ten, but about one magnetic run in fifty ended in another state."}, "notes": ["A learned potential took the relaxation's first steps, and DFT finished it. No distortion of lower symmetry was looked for, except any that an order of spins or orbitals brings, so the crystal may be unstable against one.", "The hull is built from a list of measured and predicted phases of these elements, in the same method. Most of those were relaxed by a learned potential and then loosely by DFT, which in a few left the potential's cell as it was.", "In our tests the cohesive energies of 22 transition metals missed by 0.4 eV per atom on average, and a compound carries its elements' errors in proportion.", "A label such as Se1 counts that element's sites, in the structure's order.", "The formation energy is relative to hcp Sc (ferromagnetic in r²SCAN+rVV10, unlike the real metal; the moments lower that metal by about 40 meV per Sc atom), black P (measured enthalpies usually start from red P or else from white P, which lies higher), trigonal Se and orthorhombic S₈.", "The gap in r²SCAN+rVV10 is typically 20 to 30% too narrow, by our tests."], "values": {"formation_energy_eV_per_atom": -0.978, "energy_above_hull_meV_per_atom": 3, "cohesive_energy_eV_per_atom": 4.2, "band_gap_eV": 1.6, "gap_is_direct": false, "least_direct_gap_eV": 1.74, "density_g_per_cm3": 3.56, "volume_Å3_per_atom": 23.17, "magnetic_order": "none", "dimensions_of_bonding": 2, "is_polar": false, "nearest_neighbours_Å": {"P–S": 2.01, "P–Se": 2.21, "Sc–S": 2.56}, "neighbours": {"Sc": "3 S (1 at 2.56, 1 at 2.66 and 1 at 2.68 Å) and 4 Se (1 at 2.80, 1 at 2.82 and 2 at 2.92 Å)", "P": "2 S at 2.01 and 2.07 Å and 2 Se at 2.21 and 2.22 Å", "Se1": "1 P at 2.21 Å and 2 Sc at 2.82 and 2.92 Å", "Se2": "1 P at 2.22 Å and 2 Sc at 2.80 and 2.92 Å", "S1": "1 P at 2.07 Å and 2 Sc at 2.66 and 2.68 Å", "S2": "1 P at 2.01 Å and 1 Sc at 2.56 Å (P–S–Sc 91°)"}, "lowest_mixture_of_other_formulas": [{"formula": "Sc2S3", "space_group": "Fddd", "share_of_atoms": 0.333, "formation_energy_eV_per_atom": -2.215, "structure_is_from": "the Materials Project"}, {"formula": "P2Se7", "space_group": "P-1", "share_of_atoms": 0.3, "formation_energy_eV_per_atom": -0.041, "structure_is_by_analogy": true}, {"formula": "ScPS4", "space_group": "P-1", "share_of_atoms": 0.2, "formation_energy_eV_per_atom": -1.094, "structure_is_from": "the Materials Project"}, {"formula": "P2Se3", "space_group": "P2_1/c", "share_of_atoms": 0.167, "formation_energy_eV_per_atom": -0.069, "structure_is_by_analogy": true}], "energy_above_that_mixture_meV_per_atom": 3}, "structure": {"cell": {"a": 6.297, "b": 6.659, "c": 6.707, "alpha": 84.71, "beta": 87.87, "gamma": 83.47}, "sites": [["Sc", "2i", 0.2034, 0.1943, 0.0635], ["P", "2i", 0.3088, 0.7665, 0.8063], ["Se", "2i", 0.1028, 0.5293, 0.7578], ["Se", "2i", 0.3955, 0.7742, 0.1227], ["S", "2i", 0.0914, 0.0204, 0.7479], ["S", "2i", 0.4222, 0.2476, 0.3646]], "relaxed_in": "r²SCAN+rVV10", "before_relaxation": {"source": "a calculated one from the Open Quantum Materials Database", "space_group": "P-1", "cell": {"a": 6.364, "b": 6.745, "c": 7.151, "alpha": 86.05, "beta": 88.27, "gamma": 82.5}, "sites": [["Sc", "2i", 0.2014, 0.1925, 0.0621], ["P", "2i", 0.312, 0.7649, 0.819], ["Se", "2i", 0.1084, 0.5273, 0.776], ["Se", "2i", 0.4004, 0.7826, 0.1167], ["S", "2i", 0.0905, 0.0155, 0.7627], ["S", "2i", 0.4216, 0.253, 0.3422]]}}, "notes_on_the_results": {"notes": ["Through its 4 Se and 3 S, Sc shares edges with 3 Sc and 3 P, and a corner with 1 P. Through its 2 Se and 2 S, P shares edges with 3 Sc, and a corner with 1 Sc.", "The strongest bonds, judged by their lengths, form layers, and the shortest contact between those is S–S at 3.58 Å.", "Another structure of this formula, one from OQMD in space group P-1 too, lies 2 meV per atom above the crystal, which counts as a tie, and its volume is about 4% larger.", "No moments survive from a start with parallel spins.", "The band gap is indirect, from the zone-boundary point k = (0.5, 0, 0) to a point near k = (0.1, 0.04, 0.31). The least direct gap lies at Γ. Here k is in the reciprocal axes of the conventional cell."]}, "run_times": {"relaxation_and_ground_state": ["The learned potential PET-MAD, first guess at the structure, which DFT may not use (12 atoms): 14 s on 4 vCPUs (AMD EPYC).", "r²SCAN+rVV10 single point (12 atoms, 36 k-points, spin-polarised): 6 s on 16 vCPUs (AMD EPYC).", "r²SCAN+rVV10 relaxation, 2 runs (12 atoms): 11 s (144 k-points, 2 steps) and 15 s (36 k-points, 9 steps) on 16 vCPUs (AMD EPYC).", "r²SCAN+rVV10 single point with band energies, 2 runs (12 atoms, 36 k-points): 9 s (bands at 44 k-points) and 10 s (bands at 148 k-points) on 16 vCPUs (AMD EPYC).", "r²SCAN+rVV10 single point with band energies (12 atoms, 36 k-points, bands at 15 k-points): 12 s on 4 vCPUs (AMD EPYC).", "Together these used 15 vCPU-minutes."]}}